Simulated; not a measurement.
{"formula": "Na2Ge3P3", "space_group": "C2/m", "property": "point defect", "of": {"defect": "As on P's site", "site": ["P", "4i", 0.2522, 0, 0.804]}, "method": {"name": "HSE06 supercell at one k-point, with the atoms held where r²SCAN left them after a search in PBEsol, and corrected for its size", "program": "VASP 6.6.1, with our DFT code for the band gap and the permittivities, and pydefect 0.10.1 for the correction"}, "notes": ["An electron that might trap itself beside it wasn't sought. Only the nearest neighbours are listed, so longer bonds may be left out.", "The remaining notes are on the crystal's structure and ground state.", "The gap in r²SCAN is typically 20 to 30% too narrow, by our tests."], "values": {"host_band_gap_eV": 1.73, "stable_charges": [0], "transition_levels": []}, "structure": {"cell": {"a": 17.614, "b": 3.615, "c": 11.374, "beta": 93.06}, "sites": [["Na", "4i", 0.1531, 0, 0.0345], ["Na", "4i", 0.1674, 0, 0.3608], ["Ge", "4i", 0.01, 0, 0.207], ["Ge", "4i", 0.0433, 0, 0.5885], ["Ge", "4i", 0.3273, 0, 0.2376], ["P", "4i", 0.2522, 0, 0.804], ["P", "4i", 0.373, 0, 0.4373], ["P", "4i", 0.4356, 0, 0.1288]], "relaxed_in": "r²SCAN", "starting_structure": "a calculated one from the Open Quantum Materials Database"}, "ground_state": {"method": "r²SCAN", "program": "our DFT code", "energy_above_hull_meV_per_atom": 0, "magnetic_order": "none"}, "notes_on_the_results": {"notes": ["Charges from +2 to −2 were calculated, in a supercell of 48 atoms whose images lie 10.3 Å apart. There, at one mean-value k-point, away from Γ, VASP relaxed 16 defect structures with PBEsol, and then, with r²SCAN, the best at each charge that the defect held. A relaxation stops, often at its first step in the second functional, once it is predicted to gain under 4 meV more in the first or 8 meV in the second, and that gain is counted. One that runs out of steps may have up to 50 meV left. The size correction (after Kumagai and Oba) uses a static permittivity of 11.3 to 13.0 by axis. Of three sites it is on the one that is lowest at a charge of 0, by 0.03 and 0.05 eV in PBEsol. Its other charges were started only there, and on another site its levels may differ.", "VASP then ran HSE06 on two of the defect's structures and on the perfect cell, with the atoms held. Those are the states that were stable in r²SCAN or might become so, and the hybrid hasn't tested any other charge. The valence-band top is the perfect cell's highest level, moved by r²SCAN's step from its k-point to the true top, and the gap of 1.7 eV is HSE06's by our DFT code.", "The defect is neutral at every Fermi level, with no level found in the gap. No positive state was found to be stable in the gap (though the crossing (+1/0) lies only 0.37 eV inside the valence band). No negative state was found to be stable in the gap.", "Counting from the valence-band top, the study from r²SCAN's energies, in the same gap, has no level in the gap.", "At a charge of 0, it has 2 Ge at 2.41 Å, where P had 2 Ge at 2.32 Å."], "on_the_method": {"known_error": "This sort of defect wasn't checked systematically, but donors' levels deeper than 0.1 eV were 0.3 eV from measured ones on average, and anion vacancies' 0.5 eV."}}, "run_times": {"this_property": ["Our DFT code, r²SCAN single point (16 atoms, 48 k-points): 19 s on 4 vCPUs (Intel Xeon).", "Our DFT code, HSE06 single point with band energies (16 atoms, 60 k-points, bands at 6 k-points): 2.5 min on 32 vCPUs (Intel Xeon).", "Our DFT code, r²SCAN single point with band energies (16 atoms, 60 k-points, bands at 4 k-points): 24 s on 4 vCPUs (Intel Xeon).", "Our DFT code, r²SCAN DFPT Γ-point phonons, permittivity and Born charges with their ground state (16 atoms, 60 k-points, further k-points of its own for the field's response): 80 s on 16 vCPUs (AMD EPYC).", "pydefect, finite-size charge corrections, 28 runs: 2 to 4 s each on 4 vCPUs (AMD EPYC), summing to 67 s.", "Its runs, timed or not, include those on the perfect crystal, and the semilocal search for the defect's structures."]}}